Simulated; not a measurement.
{"material": "amorphous ZnSnO₃", "defect": "interstitial C", "method": "These results are calculated by density functional theory, in the hybrid HSE06 unless a key names another functional. The film is modelled by 6 periodic cells, with no surface, which were chosen from 8 for a low energy and a wide gap. First the learned potential PET-MAD-S 1.6 quenched them from the melt at about 60 K/ps, with springs to keep hot anions from pairing. r²SCAN then aged each by keeping whichever of over 100 local disturbances lowered it, and r²SCAN+rVV10 relaxed it to zero stress. Plain r²SCAN then relaxed its atoms once more. Each site is a random hollow of a cell. The film only relaxes about the defect, and isn't melted or annealed with it, so an impurity that was there during growth may be bonded otherwise. The search can move the defect by a bond or more, and to another place at each charge. Our plane-wave PAW DFT code relaxed each charge at fixed volume and spin, first in r²SCAN (500 eV) from distorted starts and from the neighbouring charges' structures, and then in HSE06 (450 eV) from the best of those, at the k-point (¼, ¼, ¼), with Γ too for the band edges. Spin–orbit coupling and zero-point motion are left out. Charged cells have Kumagai and Oba's correction, and vertical levels that of Gake et al., both in our own code, with the film's dielectric constants from perturbation theory in r²SCAN, at Γ in one to three of its cells. A carrier that is trapped away from the defect gets a point charge of its own, even in a neutral cell. Where such a neutral has one pair and no spin, the defect's point charge is shifted by the dipole of the ions' moves. With a distant carrier the correction is rough, and can be off by more than the error stated below.", "known_error": "In our tests, mostly on vacancies, H and main-group guests in oxides and nitrides, a site's thermodynamic level in HSE06 moved by 0.05 eV in VASP at the same structures (root mean square), by 0.2 in a cell four times as large, and by 0.2 with 60% more starts, which moved a mean of six sites by 0.1. Most hardly moved, and a few by 1 eV or more. Those starts moved HSE06's vertical levels by 0.4 eV, and formation energies in both HSE06 and r²SCAN by 0.2, apart from two sites in Si₃N₄. Where we compared them, HSE06's gaps of such cells lay from about 1.5 eV under measured ones (SiO₂ and AlN) to about 1 over (Nb₂O₅), so whether a level near an edge is in a real film's gap isn't settled.", "check_against_measurements": "In HSE06, eleven vertical levels in amorphous oxides were 0.9 eV from measured absorption, photoemission and detrapping energies (root mean square), which misses our bar of 0.6, though an absorption also has the attraction that these leave out. The error in a change was 1.2 eV, against 2.1 for predicting none. HSE06's thermodynamic levels in two silicate glasses failed against redox potentials in melts: under 80% of pairs were in order, and changes were worse than predicting none. A melt compensates each charge and these cells don't, and the errors follow the defect's charge, by about 1 eV for each unit.", "definitions": "A level is the Fermi level at which two relaxed charges are equal in energy, whatever barrier lies between them. A vertical level keeps the atoms of its first charge, and has no attraction between electron and hole. Each method's edges are its own highest filled and lowest empty levels of the same cell with nothing added. They can be tail states, and they and the film's own traps can lie on the miscoordinated atoms that a fast quench leaves. U is the level at which a charge gains an electron less that at which it loses one. It is given only at sites where every carrier is on or beside the defect, and the spin on the C changes in both steps with no bond between anions made or broken, so its mean needn't be the difference of the mean levels. A carrier counts as spread if under about half of it lies in a sphere of 15 atoms' volume. So small a cell can't hold a shallow, hydrogen-like state. A state with no unpaired electron is spin-restricted. Some vertical levels' final states were also tried with two unpaired electrons, of parallel or opposed spins, and the lowest that is on or beside the defect counts. Each method has its own state of each charge, which is the lowest that it found before any correction, except that one with a spread carrier has to be 0.7 eV lower to count, and one with a carrier trapped elsewhere 0.5 eV. Charges that weren't tried can be lower, as the film itself can trap further carriers. A bond is any contact within 0.45 Å of the covalent radii's sum that no third atom bridges at over 80°. But two cations, or two anions, that have two N or O neighbours in common count as bonded only if they share a filled orbital near the gap. Formation energies have the Fermi level at the method's own valence edge, and exchange atoms with graphite. They leave out what the glass itself gained, where undoing the defect shows a gain. If the C held all the change, its formal valence would be the charge. An atom's spin or share is that in its Voronoi cell. Where a state lists contacts between the film's cations, two that have an N or O neighbour in common appear only if they share a filled orbital near the gap. A real bond can be missing from that list.", "charges_tried": ["+4", "+3", "+2", "+1", "0", "−1", "−2", "−3", "−4"], "site": "4 of 6", "place_angstrom": [10.44, 7.96, 9.61], "the_host_cells_atoms_by_number_of_bonds_in_r2scan": {"O": {"2": 1, "3": 41, "4": 21}, "Sn": {"5": 6, "6": 15}, "Zn": {"3": 2, "4": 13, "5": 5, "6": 1}}, "structure_before_relaxing_made_from_the_r2scan_host": {"lattice_angstrom": [[10.878, 0.006, -0.156], [0.005, 10.866, -0.196], [-0.155, -0.196, 11.021]], "positions_angstrom": {"O1": [0.79, 6.66, 10.83], "O2": [1.73, 5.79, 3.19], "O3": [7.21, 0.14, 10.57], "O4": [5.81, 7.88, 1.13], "O5": [3.27, 4.72, 0.95], "O6": [8.1, 3.41, 1.06], "O7": [7.41, 4.2, 3.84], "O8": [0.83, 9.95, 6.44], "O9": [6.06, 5.36, 0.5], "O10": [10.7, 8.04, 2.7], "O11": [5.82, 1.5, 4.81], "O12": [10.4, 9.46, -0.04], "O13": [7.5, 3.48, 9.47], "O14": [6.75, 4.44, 6.76], "O15": [9.87, 5.52, 4.72], "O16": [2.96, 7.8, 2.01], "O17": [8.99, 9.56, 7.73], "O18": [9.81, 4.6, 7.81], "O19": [7.84, 8.43, 10.53], "O20": [10.19, 10.76, 4.23], "O21": [3.3, 8.38, 7.54], "O22": [1.54, 9.89, 9.2], "O23": [3.86, 0.44, 8.86], "O24": [8.97, 5.85, 9.97], "O25": [3.76, -0.02, 6.11], "O26": [9.73, 0.83, 9.32], "O27": [2.49, 2.2, 0.4], "O28": [3.95, 6.12, 5.53], "O29": [7.35, 7.23, 4.54], "O30": [10.14, 4.3, 2.32], "O31": [4.91, 6.12, 2.88], "O32": [1.84, 1.92, 5.36], "O33": [6.5, 1.12, 7.86], "O34": [8.63, 6.58, 1.6], "O35": [1.5, 3.01, 2.9], "O36": [5.41, 2.82, 1.73], "O37": [4.01, 3.56, 3.97], "O38": [3.8, 2.98, 6.84], "O39": [7.75, 9.29, 2.17], "O40": [5.23, 10.65, 1.62], "O41": [3.5, 1.09, 3.16], "O42": [1.72, 4.1, 8.83], "O43": [4.67, 3.0, 9.84], "O44": [4.52, 8.79, 3.88], "O45": [7.25, 10.03, 5.17], "O46": [1.22, 1.34, 7.93], "O47": [6.4, 6.35, 9.11], "O48": [6.02, 8.67, 7.16], "O49": [8.35, 6.66, 7.02], "O50": [9.0, 1.54, 6.76], "O51": [5.23, 9.17, 9.79], "O52": [10.28, 2.73, 4.35], "O53": [3.89, 5.8, 8.02], "O54": [3.52, 7.13, 10.26], "O55": [10.76, 1.19, 1.8], "O56": [1.66, 10.2, 3.4], "O57": [9.75, 8.15, 5.33], "O58": [1.45, 4.71, 5.99], "O59": [1.88, 7.72, 5.15], "O60": [2.55, 10.08, 0.68], "O61": [0.76, 6.72, 7.92], "O62": [7.9, 1.26, 2.95], "O63": [10.71, 3.93, 10.73], "Sn64": [6.34, 3.48, 0.01], "Sn65": [9.3, 4.96, 0.64], "Sn66": [7.91, 8.45, 6.25], "Sn67": [0.55, 4.47, 4.11], "Sn68": [7.85, 5.16, 8.32], "Sn69": [3.32, 6.93, 3.86], "Sn70": [8.88, 9.98, 9.74], "Sn71": [2.45, 6.61, 6.84], "Sn72": [6.51, 9.68, 0.46], "Sn73": [4.84, 7.52, 8.68], "Sn74": [3.37, 2.98, 2.11], "Sn75": [4.36, 6.45, 0.9], "Sn76": [10.35, 0.28, 7.44], "Sn77": [3.89, 1.79, 5.08], "Sn78": [1.74, 3.07, 7.1], "Sn79": [3.5, 9.91, 2.43], "Sn80": [8.72, 3.0, 3.04], "Sn81": [0.16, 5.34, 9.41], "Sn82": [0.42, 9.03, 4.6], "Sn83": [2.56, 10.3, 7.49], "Sn84": [0.66, 1.23, 3.84], "Zn85": [7.7, 5.4, 5.32], "Zn86": [4.86, 2.05, 8.22], "Zn87": [1.83, 8.23, 10.15], "Zn88": [8.21, 1.94, 8.58], "Zn89": [8.4, 10.45, 3.55], "Zn90": [10.22, 6.28, 6.47], "Zn91": [2.9, 3.63, 10.24], "Zn92": [9.32, 8.44, 1.23], "Zn93": [9.17, 6.95, 3.56], "Zn94": [4.89, 4.78, 6.7], "Zn95": [0.6, 2.69, 0.96], "Zn96": [7.25, 1.08, 6.02], "Zn97": [5.64, 4.38, 3.31], "Zn98": [5.23, 9.6, 5.56], "Zn99": [7.25, 6.86, -0.06], "Zn100": [0.74, 10.53, 1.01], "Zn101": [2.76, 0.31, 10.47], "Zn102": [5.98, 1.25, 2.86], "Zn103": [1.1, 6.97, 1.72], "Zn104": [6.34, 7.88, 3.04], "Zn105": [5.85, 10.46, 8.57], "C106": [10.44, 7.96, 9.61]}}, "gap_in_hse06_ev": 2.5, "gap_in_r2scan_ev": 1.29, "levels": [{"charges": "+4/+3", "above_valence_edge_in_hse06_ev": null, "below_conduction_edge_in_hse06_ev": null, "notes_on_hse06": ["Here there is no value, as a carrier is spread over the cell at charge +3."]}, {"charges": "+3/+2", "above_valence_edge_in_hse06_ev": null, "below_conduction_edge_in_hse06_ev": null, "notes_on_hse06": ["Here there is no value, as a carrier is spread over the cell at charge +3."]}, {"charges": "+2/+1", "above_valence_edge_in_hse06_ev": null, "below_conduction_edge_in_hse06_ev": null, "notes_on_hse06": ["Here there is no value, as a carrier is spread over the cell at charge +1."]}, {"charges": "+1/0", "above_valence_edge_in_hse06_ev": null, "below_conduction_edge_in_hse06_ev": null, "notes_on_hse06": ["Here there is no value, as a carrier is spread over the cell at charge +1."]}, {"charges": "0/−1", "above_valence_edge_in_hse06_ev": 3.62, "below_conduction_edge_in_hse06_ev": -1.12, "above_valence_edge_in_r2scan_ev": 2.39, "notes_on_hse06": ["Here it lies above the conduction edge, so charge −1 is at best metastable.", "Here a carrier lies mainly on the film's atoms beyond the defect's first neighbours at charge 0, in a trap that the film has anyway or that the defect made."]}, {"charges": "−1/−2", "above_valence_edge_in_hse06_ev": 2.07, "below_conduction_edge_in_hse06_ev": 0.42, "above_valence_edge_in_r2scan_ev": 1.22, "notes_on_hse06": ["Here neither charge is the lowest anywhere in the gap."]}, {"charges": "−2/−3", "above_valence_edge_in_hse06_ev": null, "below_conduction_edge_in_hse06_ev": null, "notes_on_hse06": ["Here there is no value, as a carrier is spread over the cell at charge −3."]}, {"charges": "−3/−4", "above_valence_edge_in_hse06_ev": null, "below_conduction_edge_in_hse06_ev": null, "notes_on_hse06": ["Here there is no value, as a carrier is spread over the cell at charge −3 and −4."]}, {"charges": "+4/+2", "above_valence_edge_in_hse06_ev": 2.34, "below_conduction_edge_in_hse06_ev": 0.16, "above_valence_edge_in_r2scan_ev": 1.38}, {"charges": "+2/0", "above_valence_edge_in_hse06_ev": 2.85, "below_conduction_edge_in_hse06_ev": -0.35, "above_valence_edge_in_r2scan_ev": 1.96, "notes_on_hse06": ["Here it lies above the conduction edge, so charge 0 is at best metastable.", "Here a carrier lies mainly on the film's atoms beyond the defect's first neighbours at charge 0, in a trap that the film has anyway or that the defect made."]}, {"charges": "0/−2", "above_valence_edge_in_hse06_ev": 2.85, "below_conduction_edge_in_hse06_ev": -0.35, "above_valence_edge_in_r2scan_ev": 1.81, "notes_on_hse06": ["Here it lies above the conduction edge, so charge −2 is at best metastable.", "Here a carrier lies mainly on the film's atoms beyond the defect's first neighbours at charge 0, in a trap that the film has anyway or that the defect made."]}], "vertical_levels": [{"from_charge": "+2", "to_charge": "+3", "above_valence_edge_in_hse06_ev": -0.65, "below_conduction_edge_in_hse06_ev": 3.15, "notes_on_hse06": ["Here it lies within the valence band."]}, {"from_charge": "−1", "to_charge": "0", "above_valence_edge_in_hse06_ev": 0.62, "below_conduction_edge_in_hse06_ev": 1.88}, {"from_charge": "−1", "to_charge": "−2", "above_valence_edge_in_hse06_ev": 3.24, "below_conduction_edge_in_hse06_ev": -0.75, "notes_on_hse06": ["Here it lies within the conduction band."]}, {"from_charge": "−2", "to_charge": "−1", "above_valence_edge_in_hse06_ev": 0.99, "below_conduction_edge_in_hse06_ev": 1.5}], "states_in_hse06": [{"charge": "+4", "unpaired_electrons": 0, "lowest_of_the_charges_tried_at_fermi_levels": "below 2.34 eV", "formation_energy_in_r2scan_ev": -4.19, "correction_included_in_hse06_ev": 1.9, "bonds_of_the_added_C": "O at 1.24, O at 1.31, O at 1.31 Å", "unpaired_electrons_tried_in_either_method": [0], "starts": {"HSE06": 1, "r²SCAN": 9}, "largest_force_ev_per_angstrom": 0.032, "relaxed_positions_of_atoms_that_moved_over_0.15_angstrom": {"O1": [0.43, 6.92, 10.85], "O3": [6.81, 0.62, 10.84], "O4": [6.15, 7.8, 0.95], "O5": [3.58, 4.7, 0.93], "O6": [8.35, 3.14, 0.94], "O7": [7.56, 4.27, 3.69], "O8": [0.69, 9.64, 6.67], "O9": [6.58, 4.98, 0.41], "O12": [10.79, 9.22, 0.04], "O13": [7.19, 3.24, 9.16], "O16": [2.83, 8.07, 1.99], "O17": [8.73, 9.68, 7.51], "O18": [9.57, 4.3, 7.92], "O19": [7.9, 9.08, 10.34], "O20": [10.25, 10.83, 4.53], "O21": [3.14, 8.36, 7.61], "O22": [1.33, 8.64, 9.72], "O23": [3.48, 0.19, 8.91], "O24": [8.85, 5.81, 9.87], "O26": [9.65, 0.86, 9.13], "O27": [2.41, 2.38, 0.54], "O28": [3.92, 6.23, 5.42], "O31": [5.02, 6.16, 2.76], "O33": [6.53, 0.68, 8.06], "O34": [8.74, 6.75, 1.48], "O37": [4.12, 3.61, 4.06], "O38": [3.93, 2.88, 6.96], "O40": [5.23, 10.58, 1.77], "O42": [1.64, 3.94, 8.88], "O43": [4.62, 2.5, 10.04], "O46": [1.09, 1.19, 7.74], "O48": [5.87, 8.57, 7.15], "O50": [8.9, 1.61, 6.62], "O51": [5.06, 9.12, 9.89], "O54": [3.76, 6.84, 10.34], "O56": [1.64, 10.28, 3.54], "O60": [2.74, 10.45, 0.62], "O61": [0.65, 6.5, 7.88], "O63": [10.65, 4.17, 10.81], "Sn64": [6.51, 2.94, 0.06], "Sn65": [9.06, 5.0, 0.66], "Sn66": [7.79, 8.37, 6.2], "Sn68": [7.63, 5.12, 8.29], "Sn69": [3.36, 6.97, 3.69], "Sn70": [7.99, 10.7, 9.14], "Sn73": [4.76, 7.41, 8.6], "Sn75": [4.98, 6.13, 0.73], "Sn76": [10.17, 0.21, 7.1], "Sn79": [3.43, 10.02, 2.54], "Sn81": [0.03, 5.2, 9.29], "Sn83": [2.42, 10.3, 7.29], "Zn86": [5.45, 2.4, 8.26], "Zn87": [3.15, 8.61, 10.73], "Zn88": [8.94, 2.54, 8.36], "Zn90": [10.17, 6.54, 6.37], "Zn92": [9.37, 8.66, 1.31], "Zn94": [4.75, 4.78, 6.4], "Zn95": [0.56, 2.98, 1.16], "Zn96": [7.18, 0.94, 6.13], "Zn98": [5.17, 9.49, 5.47], "Zn99": [7.65, 7.32, -0.42], "Zn100": [0.86, 10.86, 0.72], "Zn101": [3.34, 0.87, 10.65], "Zn103": [1.07, 7.09, 1.85], "Zn105": [5.2, 10.26, 8.31], "C106": [11.39, 8.2, 10.38]}}, {"charge": "+3", "unpaired_electrons": 1, "carriers": "some spread over the cell", "bonds_of_the_added_C": "O at 1.24, O at 1.31, O at 1.31 Å", "atoms_with_most_spin": [{"atom": "Sn78", "spin": 0.06, "from_the_added_atom_angstrom": 6.4, "bonds": "O at 2.01, O at 2.04, O at 2.06, O at 2.06, O at 2.10 Å"}], "unpaired_electrons_tried_in_either_method": [1], "starts": {"HSE06": 2, "r²SCAN": 18}, "largest_force_ev_per_angstrom": 0.023, "relaxed_positions_of_atoms_that_moved_over_0.15_angstrom": {"O1": [0.42, 6.96, 10.88], "O3": [6.81, 0.62, 10.85], "O4": [6.14, 7.8, 0.96], "O5": [3.57, 4.7, 0.93], "O6": [8.34, 3.14, 0.94], "O7": [7.55, 4.27, 3.68], "O8": [0.68, 9.63, 6.66], "O9": [6.58, 4.98, 0.42], "O12": [10.78, 9.26, 0.03], "O13": [7.17, 3.24, 9.16], "O14": [6.62, 4.47, 6.67], "O16": [2.83, 8.07, 1.98], "O17": [8.73, 9.67, 7.52], "O18": [9.56, 4.29, 7.92], "O19": [7.91, 9.07, 10.35], "O20": [10.24, 10.83, 4.52], "O21": [3.14, 8.36, 7.61], "O22": [1.33, 8.66, 9.73], "O23": [3.49, 0.19, 8.9], "O24": [8.84, 5.81, 9.87], "O26": [9.65, 0.86, 9.14], "O27": [2.4, 2.37, 0.54], "O28": [3.92, 6.24, 5.42], "O31": [5.01, 6.16, 2.76], "O33": [6.53, 0.68, 8.06], "O34": [8.73, 6.76, 1.48], "O37": [4.12, 3.61, 4.07], "O38": [3.93, 2.88, 6.96], "O40": [5.23, 10.58, 1.78], "O42": [1.63, 3.96, 8.89], "O43": [4.61, 2.5, 10.05], "O46": [1.1, 1.17, 7.76], "O48": [5.86, 8.56, 7.15], "O50": [8.89, 1.6, 6.62], "O51": [5.06, 9.12, 9.9], "O53": [3.82, 5.74, 7.89], "O54": [3.75, 6.83, 10.34], "O60": [2.75, 10.45, 0.62], "O61": [0.65, 6.51, 7.88], "O63": [10.65, 4.18, 10.82], "Sn64": [6.51, 2.94, 0.07], "Sn65": [9.05, 5.0, 0.66], "Sn66": [7.78, 8.37, 6.2], "Sn68": [7.63, 5.12, 8.29], "Sn69": [3.36, 6.97, 3.69], "Sn70": [7.99, 10.7, 9.14], "Sn73": [4.75, 7.4, 8.6], "Sn75": [4.98, 6.13, 0.73], "Sn76": [10.18, 0.21, 7.11], "Sn79": [3.43, 10.02, 2.53], "Sn81": [0.02, 5.2, 9.29], "Sn83": [2.42, 10.3, 7.3], "Zn86": [5.44, 2.38, 8.26], "Zn87": [3.15, 8.61, 10.74], "Zn88": [8.93, 2.53, 8.36], "Zn90": [10.17, 6.56, 6.38], "Zn92": [9.37, 8.67, 1.31], "Zn94": [4.75, 4.77, 6.4], "Zn95": [0.55, 2.99, 1.17], "Zn96": [7.18, 0.94, 6.14], "Zn98": [5.16, 9.48, 5.47], "Zn99": [7.64, 7.32, -0.42], "Zn100": [0.87, 10.9, 0.71], "Zn101": [3.34, 0.88, 10.64], "Zn103": [1.06, 7.1, 1.85], "Zn105": [5.21, 10.25, 8.3], "C106": [11.39, 8.23, 10.39]}}, {"charge": "+2", "unpaired_electrons": 0, "carriers": "on or beside the defect", "lowest_of_the_charges_tried_at_fermi_levels": "above 2.34 eV", "formation_energy_in_r2scan_ev": -1.43, "correction_included_in_hse06_ev": 0.64, "bonds_of_the_added_C": "O at 1.25, O at 1.32, Zn at 1.95 Å", "unpaired_electrons_tried_in_either_method": [0, 2], "starts": {"HSE06": 1, "r²SCAN": 27}, "largest_force_ev_per_angstrom": 0.039, "relaxed_positions_of_atoms_that_moved_over_0.15_angstrom": {"O1": [0.8, 6.22, 10.88], "O8": [0.75, 9.81, 6.47], "O10": [10.97, 8.45, 2.28], "O12": [10.78, 9.49, -0.64], "O18": [9.71, 4.46, 7.84], "O19": [8.15, 8.52, 10.7], "O21": [3.12, 8.42, 7.7], "O22": [1.05, 10.13, 9.02], "O23": [3.72, 0.34, 8.91], "O26": [9.65, 0.85, 9.11], "O29": [7.2, 7.15, 4.61], "O42": [1.7, 3.93, 8.83], "O43": [4.67, 2.86, 9.92], "O46": [1.17, 1.28, 7.71], "O50": [8.9, 1.59, 6.63], "O51": [5.37, 9.12, 9.79], "O54": [3.69, 7.01, 10.28], "O55": [10.86, 0.95, 1.79], "O57": [9.55, 8.25, 4.88], "O61": [0.75, 6.54, 7.98], "O63": [10.55, 3.65, 10.69], "Sn70": [8.82, 10.05, 9.57], "Sn76": [10.25, 0.3, 7.2], "Sn81": [0.11, 5.06, 9.42], "Zn85": [7.53, 5.36, 5.41], "Zn87": [1.93, 7.59, 10.04], "Zn90": [10.24, 5.94, 6.53], "Zn92": [9.24, 8.39, 1.4], "Zn93": [8.96, 6.76, 3.62], "Zn95": [0.6, 2.43, 0.87], "Zn100": [0.73, 10.06, 1.42], "Zn101": [3.05, 0.38, 10.69], "C106": [11.71, 9.19, 9.65]}}, {"charge": "+1", "unpaired_electrons": 1, "carriers": "some spread over the cell", "bonds_of_the_added_C": "O at 1.24, O at 1.32, Zn at 1.95 Å", "atoms_with_most_spin": [{"atom": "Sn78", "spin": 0.04, "from_the_added_atom_angstrom": 5.6, "bonds": "O at 1.98, O at 2.00, O at 2.00, O at 2.06, O at 2.07 Å"}], "other_minima": [{"uncorrected_energy_over_this_in_hse06_ev": 0.2, "unpaired_electrons": 1}, {"uncorrected_energy_over_this_in_hse06_ev": 0.23, "unpaired_electrons": 1, "carriers": "some trapped elsewhere in the film"}], "unpaired_electrons_tried_in_either_method": [1], "starts": {"HSE06": 4, "r²SCAN": 31}, "largest_force_ev_per_angstrom": 0.012, "relaxed_positions_of_atoms_that_moved_over_0.15_angstrom": {"O1": [0.78, 6.21, 10.89], "O8": [0.74, 9.75, 6.51], "O10": [10.97, 8.46, 2.28], "O12": [10.79, 9.51, -0.64], "O17": [8.91, 9.54, 7.57], "O18": [9.7, 4.45, 7.84], "O19": [8.15, 8.53, 10.69], "O20": [10.27, 10.86, 4.42], "O21": [3.12, 8.41, 7.7], "O22": [1.12, 10.18, 9.1], "O23": [3.73, 0.34, 8.9], "O26": [9.66, 0.84, 9.05], "O29": [7.18, 7.15, 4.61], "O42": [1.69, 3.91, 8.85], "O43": [4.68, 2.87, 9.91], "O46": [1.15, 1.25, 7.65], "O47": [6.48, 6.48, 9.09], "O50": [8.87, 1.63, 6.6], "O51": [5.38, 9.12, 9.79], "O54": [3.66, 7.02, 10.27], "O55": [10.84, 0.95, 1.8], "O56": [1.74, 10.24, 3.52], "O57": [9.51, 8.3, 4.83], "O61": [0.76, 6.53, 8.01], "O63": [10.53, 3.63, 10.7], "Sn70": [8.83, 10.06, 9.55], "Sn76": [10.22, 0.31, 7.1], "Sn81": [0.1, 5.03, 9.43], "Zn85": [7.5, 5.37, 5.42], "Zn87": [1.88, 7.54, 9.97], "Zn88": [8.17, 2.02, 8.45], "Zn90": [10.24, 5.93, 6.54], "Zn92": [9.25, 8.39, 1.39], "Zn93": [8.95, 6.76, 3.62], "Zn95": [0.6, 2.43, 0.87], "Zn100": [0.72, 10.07, 1.42], "Zn101": [3.03, 0.38, 10.67], "C106": [11.73, 9.2, 9.65]}}, {"charge": "0", "unpaired_electrons": 0, "carriers": "some trapped elsewhere in the film", "formation_energy_in_r2scan_ev": 2.5, "correction_included_in_hse06_ev": 0.21, "bonds_of_the_added_C": "O at 1.24, O at 1.29, Sn at 2.27 Å", "trapped_pairs": [{"what": "a pair of electrons", "mainly_on": [{"atom": "Sn70", "share": 0.35, "from_the_added_atom_angstrom": 3.4, "bonds": "O at 2.00, O at 2.11, O at 2.19 Å"}, {"atom": "O55", "share": 0.11, "from_the_added_atom_angstrom": 4.0, "bonds": "Zn at 1.90, Zn at 1.93, Sn at 1.97 Å"}]}], "other_minima": [{"uncorrected_energy_over_this_in_hse06_ev": 0.26, "unpaired_electrons": 0}, {"uncorrected_energy_over_this_in_hse06_ev": 0.75, "unpaired_electrons": 2, "carriers": "some away from the defect"}, {"uncorrected_energy_over_this_in_hse06_ev": 1.34, "unpaired_electrons": 0, "carriers": "on or beside the defect"}], "unpaired_electrons_tried_in_either_method": [0, 2], "starts": {"HSE06": 4, "r²SCAN": 37}, "largest_force_ev_per_angstrom": 0.026, "relaxed_positions_of_atoms_that_moved_over_0.15_angstrom": {"O1": [0.27, 6.09, 11.11], "O3": [6.74, 0.87, 11.09], "O4": [5.95, 7.85, 0.98], "O6": [8.15, 3.58, 1.07], "O8": [0.67, 9.8, 6.44], "O9": [6.0, 5.19, 0.33], "O10": [10.91, 8.49, 2.19], "O12": [10.88, 9.75, -0.69], "O13": [7.32, 3.45, 9.35], "O14": [6.59, 4.42, 6.84], "O15": [10.02, 5.54, 4.66], "O17": [8.61, 9.44, 7.48], "O18": [9.69, 4.47, 7.89], "O19": [8.18, 9.33, 10.75], "O20": [10.25, 10.74, 4.07], "O22": [1.47, 9.34, 9.07], "O23": [3.53, 0.24, 8.93], "O24": [8.72, 5.83, 10.01], "O26": [9.16, 0.89, 9.26], "O27": [2.54, 2.31, 0.51], "O29": [7.17, 7.08, 4.49], "O33": [6.47, 0.87, 7.78], "O38": [3.8, 2.82, 6.94], "O39": [7.61, 9.32, 2.25], "O42": [1.76, 3.93, 8.86], "O43": [4.63, 2.62, 9.96], "O45": [7.12, 9.92, 5.02], "O46": [1.1, 1.17, 7.91], "O47": [6.43, 6.53, 9.08], "O48": [5.99, 8.46, 6.98], "O49": [8.35, 6.51, 6.87], "O50": [9.03, 1.34, 6.65], "O51": [5.57, 9.26, 9.59], "O54": [3.68, 7.15, 10.25], "O55": [11.18, 1.0, 1.82], "O56": [1.79, 10.17, 3.55], "O57": [9.54, 8.19, 4.79], "O58": [1.42, 4.55, 6.06], "O61": [0.72, 6.5, 7.94], "O63": [10.51, 3.58, 10.56], "Sn64": [6.42, 3.18, 0.01], "Sn65": [9.54, 5.07, 0.61], "Sn66": [7.88, 8.3, 6.02], "Sn70": [8.82, 11.41, 11.01], "Sn73": [4.88, 7.6, 8.54], "Sn76": [10.1, -0.01, 7.71], "Sn78": [1.74, 2.88, 7.14], "Sn81": [0.18, 5.06, 9.38], "Sn83": [2.42, 10.31, 7.33], "Zn85": [7.42, 5.35, 5.41], "Zn86": [4.84, 1.59, 8.35], "Zn87": [2.49, 8.51, 10.53], "Zn88": [8.07, 2.09, 8.24], "Zn90": [10.19, 5.87, 6.51], "Zn91": [3.05, 3.63, 10.26], "Zn92": [9.14, 8.52, 1.25], "Zn93": [8.96, 6.71, 3.55], "Zn94": [4.7, 4.66, 6.78], "Zn96": [7.26, 0.92, 5.96], "Zn99": [7.23, 6.71, -0.06], "Zn100": [0.71, 10.05, 1.37], "Zn101": [3.13, 0.6, 10.7], "Zn105": [6.91, 10.0, 8.35], "C106": [11.16, 9.74, 9.18]}}, {"charge": "−1", "unpaired_electrons": 1, "carriers": "on or beside the defect", "formation_energy_in_r2scan_ev": 4.89, "correction_included_in_hse06_ev": -0.03, "bonds_of_the_added_C": "O at 1.32, Sn at 2.14, Sn at 2.23, Zn at 2.28 Å", "atoms_with_most_spin": [{"atom": "C106", "spin": 0.5}, {"atom": "O1", "spin": 0.16, "from_the_added_atom_angstrom": 1.3, "bonds": "C at 1.32, Zn at 1.90, Sn at 2.33 Å"}], "other_minima": [{"uncorrected_energy_over_this_in_hse06_ev": -0.49, "unpaired_electrons": 1, "carriers": "some spread over the cell"}, {"uncorrected_energy_over_this_in_hse06_ev": -0.49, "unpaired_electrons": 1, "carriers": "some trapped elsewhere in the film"}], "unpaired_electrons_tried_in_either_method": [1, 3], "starts": {"HSE06": 4, "r²SCAN": 32}, "largest_force_ev_per_angstrom": 0.014, "relaxed_positions_of_atoms_that_moved_over_0.15_angstrom": {"O1": [-0.04, 6.69, 11.58], "O2": [1.79, 5.74, 3.33], "O3": [7.13, 0.28, 10.85], "O6": [8.2, 3.5, 0.87], "O7": [7.48, 3.98, 3.61], "O10": [10.62, 8.1, 2.93], "O12": [10.17, 9.68, 0.06], "O13": [7.36, 3.48, 9.3], "O14": [6.8, 4.71, 6.65], "O17": [9.13, 9.58, 7.98], "O18": [9.66, 4.6, 7.73], "O20": [10.17, 10.76, 4.02], "O22": [1.3, 10.02, 9.06], "O24": [8.71, 5.82, 10.03], "O26": [9.93, 1.21, 9.69], "O42": [1.78, 4.01, 8.69], "O46": [1.37, 1.37, 7.96], "O47": [6.25, 6.29, 9.14], "O48": [6.01, 8.54, 7.09], "O49": [8.58, 7.04, 7.62], "O50": [9.16, 1.3, 7.0], "O55": [10.34, 1.55, 1.68], "O61": [0.77, 6.64, 7.69], "O62": [7.85, 1.19, 2.77], "Sn65": [9.48, 5.13, 0.67], "Sn70": [9.48, 8.32, 9.48], "Sn76": [10.54, 0.2, 7.98], "Sn78": [1.84, 2.98, 6.95], "Sn80": [8.88, 2.84, 2.73], "Sn81": [0.22, 5.16, 9.13], "Sn82": [0.4, 9.16, 4.71], "Sn84": [0.64, 1.21, 3.64], "Zn85": [7.82, 5.11, 5.08], "Zn87": [1.9, 8.5, 10.28], "Zn88": [8.36, 2.01, 8.63], "Zn92": [9.37, 8.56, 1.41], "Zn95": [0.39, 2.34, 0.23], "Zn96": [7.35, 1.0, 6.14], "Zn97": [5.71, 4.33, 3.07], "Zn100": [-1.66, 11.36, 0.24], "Zn103": [1.1, 7.11, 2.17], "Zn105": [6.12, 10.59, 8.86], "C106": [11.1, 6.95, 10.16]}}, {"charge": "−2", "unpaired_electrons": 0, "carriers": "on or beside the defect", "formation_energy_in_r2scan_ev": 6.11, "correction_included_in_hse06_ev": 0.17, "bonds_of_the_added_C": "O at 1.43, Zn at 2.03, Sn at 2.13, Sn at 2.18 Å", "unpaired_electrons_tried_in_either_method": [0, 2], "starts": {"HSE06": 2, "r²SCAN": 33}, "largest_force_ev_per_angstrom": 0.031, "relaxed_positions_of_atoms_that_moved_over_0.15_angstrom": {"O1": [-0.25, 6.7, 11.69], "O2": [1.83, 5.75, 3.38], "O3": [7.15, 0.41, 10.96], "O6": [8.18, 3.55, 0.93], "O7": [7.47, 4.02, 3.67], "O10": [10.68, 8.11, 2.94], "O12": [10.17, 9.74, 0.09], "O13": [7.3, 3.42, 9.3], "O14": [6.79, 4.64, 6.66], "O17": [9.14, 9.56, 7.98], "O20": [10.16, 10.79, 4.04], "O22": [1.26, 10.06, 9.06], "O24": [8.56, 5.78, 10.09], "O26": [9.91, 1.22, 9.73], "O29": [7.4, 7.14, 4.67], "O30": [10.15, 4.51, 2.42], "O34": [8.44, 6.65, 1.86], "O44": [4.38, 8.88, 3.86], "O46": [1.35, 1.4, 7.98], "O47": [6.2, 6.28, 9.02], "O49": [8.49, 6.99, 7.55], "O50": [9.12, 1.3, 7.06], "O55": [10.32, 1.61, 1.73], "O60": [2.62, 10.02, 0.55], "O61": [0.77, 6.69, 7.73], "Sn65": [9.42, 5.23, 0.75], "Sn70": [9.52, 8.35, 9.52], "Sn76": [10.53, 0.22, 8.02], "Sn80": [8.87, 2.89, 2.77], "Sn81": [0.2, 5.26, 9.24], "Sn82": [0.42, 9.18, 4.71], "Sn84": [0.62, 1.25, 3.67], "Zn85": [7.81, 5.17, 5.12], "Zn87": [1.76, 8.4, 10.43], "Zn88": [8.24, 1.85, 8.74], "Zn90": [10.11, 6.39, 6.5], "Zn92": [9.42, 8.56, 1.43], "Zn93": [9.25, 6.96, 3.71], "Zn95": [0.35, 2.4, 0.25], "Zn96": [7.36, 1.03, 6.14], "Zn97": [5.69, 4.31, 3.16], "Zn99": [7.09, 6.82, -0.13], "Zn100": [-1.67, 11.39, 0.32], "Zn103": [1.11, 7.03, 2.14], "Zn104": [6.7, 7.56, 2.82], "Zn105": [5.91, 10.33, 8.46], "C106": [11.13, 7.05, 10.24]}}, {"charge": "−3", "unpaired_electrons": 1, "carriers": "some spread over the cell", "bonds_of_the_added_C": "O at 1.42, Zn at 2.03, Sn at 2.13, Sn at 2.19 Å", "atoms_with_most_spin": [{"atom": "Sn78", "spin": 0.04, "from_the_added_atom_angstrom": 5.5, "bonds": "O at 1.96, O at 1.99, O at 2.02, O at 2.06, O at 2.07 Å"}], "unpaired_electrons_tried_in_either_method": [1], "starts": {"HSE06": 2, "r²SCAN": 31}, "largest_force_ev_per_angstrom": 0.039, "relaxed_positions_of_atoms_that_moved_over_0.15_angstrom": {"O1": [-0.24, 6.7, 11.7], "O2": [1.84, 5.75, 3.38], "O3": [7.15, 0.41, 10.96], "O6": [8.19, 3.55, 0.94], "O7": [7.47, 4.02, 3.68], "O10": [10.67, 8.11, 2.94], "O12": [10.17, 9.75, 0.1], "O13": [7.3, 3.42, 9.3], "O14": [6.79, 4.62, 6.66], "O17": [9.13, 9.57, 7.98], "O20": [10.16, 10.78, 4.04], "O22": [1.26, 10.04, 9.07], "O24": [8.57, 5.77, 10.1], "O26": [9.9, 1.22, 9.73], "O29": [7.4, 7.14, 4.68], "O30": [10.15, 4.52, 2.43], "O34": [8.43, 6.65, 1.86], "O46": [1.36, 1.39, 8.0], "O47": [6.21, 6.28, 9.02], "O49": [8.49, 6.98, 7.55], "O50": [9.12, 1.31, 7.06], "O55": [10.32, 1.61, 1.73], "O60": [2.62, 10.01, 0.55], "O61": [0.77, 6.69, 7.74], "Sn65": [9.42, 5.23, 0.75], "Sn69": [3.44, 7.02, 3.88], "Sn70": [9.53, 8.35, 9.53], "Sn76": [10.52, 0.22, 8.02], "Sn80": [8.87, 2.89, 2.78], "Sn81": [0.2, 5.27, 9.25], "Sn82": [0.42, 9.18, 4.71], "Sn84": [0.62, 1.24, 3.68], "Zn85": [7.81, 5.17, 5.13], "Zn87": [1.77, 8.39, 10.42], "Zn88": [8.23, 1.84, 8.75], "Zn90": [10.11, 6.39, 6.51], "Zn92": [9.41, 8.56, 1.43], "Zn93": [9.25, 6.95, 3.71], "Zn95": [0.35, 2.4, 0.25], "Zn96": [7.36, 1.04, 6.13], "Zn97": [5.69, 4.3, 3.17], "Zn99": [7.09, 6.82, -0.13], "Zn100": [-1.67, 11.4, 0.33], "Zn103": [1.12, 7.04, 2.15], "Zn104": [6.69, 7.56, 2.83], "Zn105": [5.89, 10.33, 8.45], "C106": [11.13, 7.05, 10.26]}}, {"charge": "−4", "unpaired_electrons": 0, "carriers": "some spread over the cell", "bonds_of_the_added_C": "O at 1.42, Zn at 2.03, Sn at 2.13, Sn at 2.19 Å", "unpaired_electrons_tried_in_either_method": [0], "starts": {"HSE06": 1, "r²SCAN": 27}, "largest_force_ev_per_angstrom": 0.042, "relaxed_positions_of_atoms_that_moved_over_0.15_angstrom": {"O1": [-0.18, 6.68, 11.68], "O2": [1.82, 5.77, 3.37], "O3": [7.15, 0.41, 10.95], "O6": [8.22, 3.54, 0.92], "O7": [7.47, 4.02, 3.67], "O10": [10.63, 8.09, 2.95], "O12": [10.15, 9.72, 0.12], "O13": [7.32, 3.42, 9.3], "O14": [6.79, 4.64, 6.67], "O17": [9.13, 9.56, 7.99], "O20": [10.17, 10.77, 4.04], "O22": [1.28, 10.03, 9.07], "O24": [8.61, 5.78, 10.08], "O26": [9.91, 1.21, 9.73], "O29": [7.37, 7.17, 4.68], "O30": [10.17, 4.5, 2.42], "O34": [8.47, 6.64, 1.78], "O46": [1.36, 1.38, 8.0], "O47": [6.23, 6.28, 9.09], "O49": [8.5, 6.99, 7.56], "O50": [9.12, 1.31, 7.06], "O55": [10.33, 1.61, 1.72], "O60": [2.64, 10.01, 0.54], "O61": [0.76, 6.7, 7.71], "Sn65": [9.48, 5.22, 0.73], "Sn70": [9.53, 8.33, 9.53], "Sn76": [10.53, 0.22, 8.02], "Sn80": [8.88, 2.89, 2.77], "Sn81": [0.22, 5.27, 9.22], "Sn82": [0.41, 9.16, 4.71], "Sn84": [0.63, 1.24, 3.67], "Zn85": [7.79, 5.18, 5.12], "Zn87": [1.79, 8.4, 10.39], "Zn88": [8.24, 1.84, 8.74], "Zn90": [10.11, 6.38, 6.49], "Zn92": [9.36, 8.53, 1.43], "Zn95": [0.36, 2.38, 0.24], "Zn96": [7.37, 1.06, 6.13], "Zn97": [5.7, 4.31, 3.13], "Zn100": [-1.67, 11.39, 0.33], "Zn103": [1.12, 7.08, 2.16], "Zn105": [5.89, 10.34, 8.47], "C106": [11.16, 7.05, 10.24]}}]}